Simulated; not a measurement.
{"step": "Ir(EtCp)(chd)* → Ir(chd)* + (EtCp)*", "covered_by": "O*, 14 in the cell, or 7.7 a nm²", "abbreviations": {"EtCp": "ethylcyclopentadienyl, C7H9", "chd": "1,3-cyclohexadiene, C6H8"}, "face": "Ir(211)", "about": "Part of a network of reactions for the thermal atomic layer deposition of Ir on itself. The slab was cut from the crystal at rev-vdW-DF2's lattice (a = 3.859 Å), and is 8.5 Å thick, with its lowest 50% of atoms held. It has (111) terraces three atoms wide, between (100) steps. In rev-vdW-DF2's tests of this slab with Cl, CO and an adatom, a finer k-mesh than the energies' moved an energy of adsorption by up to 0.008 eV (0.4%), a wider cell (where the site was the same) by 0.009 eV (0.5%), and more held layers by 0.02 eV (1.2%), where the percentages are of those energies' mean size.", "method": "Plane-wave PAW DFT in our DFT code. rev-vdW-DF2 made the structures and vibrations, from starts that learned potentials proposed, and r²SCAN+rVV10, optB88-vdW and RPBE are single points on those structures. optB88-vdW is close kin to rev-vdW-DF2, so their agreement shows little. RPBE has no dispersion, so it binds large fragments too weakly, to the slab and to each other. A star marks what is adsorbed. Energies are electronic, with no zero-point energy unless they say so. PET-MAD ran with D3 dispersion. The slab is Ir120, with its lowest 60 atoms held, in a cell of 1.82 nm² by 27.5 Å, with a dipole correction. Its k-mesh is 2×2 shifted for structures and 2×2 shifted for energies, which are extrapolated from a Gaussian smearing of 0.2 eV. Each energy had a search for lower electronic states. rev-vdW-DF2's also tested for a magnet, and the other methods have spin only where it found one. In a bond or a structure the slab's atoms are marked (s) and the layer's (l), and z is from the slab's highest atom under the layer alone. Atoms count as bonded within 1.22 times the sum of their covalent radii plus 0.1 Å, and hollows of different stacking aren't told apart. Wavenumbers are with the slab held still, so by the reduced mass the stretch of a bond to one of its atoms is too low, by up to about half where that atom is much the lighter. The layer is held still too, so the stretch of a heavy atom's bond to one of its light atoms can be several times too low. The layer's copies are spectators, and whatever the equation names is added to them. Every structure has that same count, which stay whole on the slab but are arranged anew, and its energy is taken against the layer alone, as its own search arranged it, which needn't be the lowest way. What is added can squeeze the spectators into the rest of a small cell, which can cost more than on a wide face at this coverage. Only a metal atom that is added, bare or in a complex, may bond to spectators, and not if one of its ligands is their like. Any other bond to one counts as another species, and so as another step. Whether such a layer would form, or last at a process's temperature, isn't tested here. Each reactant and product is at its lowest found, in a cell of its own with the whole layer. But Ir(EtCp)(chd)* was sought by landing the free molecule, so a lower form may lie behind a barrier. A path may pass through such a form, and the values still count from the given one.", "the_layer_alone_in_rev-vdW-DF2": {"copies_by_their_bonds": {"O to 2 Ir": 10, "O to 3 Ir": 4}}, "search": "The learned potential PET-MAD began 32 scans, tried tops in 112 further arrangements of the spectators, and refined the lowest. DFT tried 3 of its lowest paths, and a lower one may exist. Moves between sites, of the spectators too, are taken to be faster than the step.", "known_errors": ["Against 15 barriers of small molecules on Ru, Rh, Ir and NiAl, derived from measurements (three are those of functionals that match molecular beams, one of them RPBE), the mean absolute error was 0.41 eV (46% of the mean size) in rev-vdW-DF2, 0.50 (55%) in r²SCAN+rVV10, 0.35 (39%) in optB88-vdW and 0.16 (18%) in RPBE. On average rev-vdW-DF2 put the 7 from the gas 0.56 eV (77%) too low, the 5 splittings on the surface 0.29 eV (31%) too low and the 3 recombinations 0.28 eV (22%) too high. In rev-vdW-DF2, 29 differences between them of over 0.2 eV (0.87 on average) were 58% off, and 86% had the right sign. So rev-vdW-DF2 missed our pass mark (0.2 eV and 25%, with differences under 50% off and 85% right in sign). RPBE met it. Trends between faces are barely tested. No measured case had a halogen, a precursor or a large ligand, or was on Mo or a silicide.", "In all 26 whole reactions that were checked against tabulated enthalpies (of metal halides, carbonyls and RuO₄), all four methods put the way from the gaseous precursor to the film too far uphill, by a mean 1.6 to 1.9 eV a molecule (47% to 57% of the mean size). Their spread doesn't show this error, and how it's shared among the steps is unknown.", "That check is of clean faces. Among spectators only two values were checked, water's binding among O on Ru and CO's barrier to burning among O on Rh (with 0.44 of a layer, against the measured 0.5), and the mean absolute error was 0.18 eV (20% of the mean size) in rev-vdW-DF2, 0.33 (37%) in r²SCAN+rVV10, 0.18 (21%) in optB88-vdW and 0.27 (30%) in RPBE. These are too few for a pass.", "A lower arrangement may exist. A fragment that is no step's reactant has seldom had such a start.", "Of 161 random states and tops on covered faces, a search twice as long from another seed found one lower by over 0.1 eV for 29 (18%), by 1.12 eV at most, and only a higher one for 25. It found one for 1 of the 2 that had none.", "In 14 random cases with no spin in the narrower cells, VASP's r²SCAN+rVV10 gave the saddles' heights over their two ends within 0.008 eV of this program's on average (1.0% of their mean size), and 0.04 eV at worst."], "outcome": "The top is a saddle that was converged on DFT's forces, with a negative curvature along its mode. DFT relaxations from its two sides gave the structures before and after it. Those could stop at 0.05 eV/Å, so either may be a shelf and no true minimum.", "top_above_the_reactants_eV": {"covered": {"rev-vdW-DF2": 0.54, "r²SCAN+rVV10": 0.8, "optB88-vdW": 0.44, "RPBE": 0.18, "range": "0.62 eV, 127% of their mean size (0.36 eV without RPBE)"}, "clean": {"rev-vdW-DF2": 0.11, "r²SCAN+rVV10": 0.11, "optB88-vdW": 0.11, "RPBE": 0.08}}, "top_above_the_free_molecule_eV": {"covered": {"rev-vdW-DF2": -1.59, "r²SCAN+rVV10": -2.53, "optB88-vdW": -1.52, "RPBE": 2.5, "range": "5.03 eV, 247% of their mean size (1.01 eV without RPBE)", "signs": "differ, but only by RPBE's"}, "clean": {"rev-vdW-DF2": -4.86, "r²SCAN+rVV10": -5.58, "optB88-vdW": -4.73, "RPBE": -1.83}}, "rise_of_the_top_from_the_clean_face_eV": {"rev-vdW-DF2": 3.27, "r²SCAN+rVV10": 3.05, "optB88-vdW": 3.21, "RPBE": 4.32, "range": "1.27 eV, 37% of their mean size (0.22 eV without RPBE)", "signs": "agree"}, "entrance": "PET-MAD pressed the molecule through the layer onto the slab and lifted it off in several ways, and DFT relaxed only the highest point of the lowest one or two, with the height of its centre held and springs that keep its bonds from stretching far, which can raise it. A point whose layer then moved by over 0.8 Å is passed over, so the easiest way in may be lower. It lay 2.1 Å from the slab, and at -0.77 eV against the free molecule in rev-vdW-DF2. So no clear barrier over the gas was seen, but the potential may hide one further in. In rev-vdW-DF2 it takes 2.5 eV/Å to hold it there, so it's on a steep slope, and the top lies elsewhere. The layer moved by up to 0.5 Å in that relaxation, so a point further in may lie higher.", "rates": {"about": "By transition-state theory, at kT/h over the highest in free energy of the top and the two sides, with no tunnelling, diffusion or count of equivalent paths. Where two fragments meet, a constant is per site, and is to be multiplied by both coverages. The adsorbate's atoms vibrate harmonically on a rigid slab, with imaginary modes and those under 50 cm⁻¹ raised to that, which understates the entropy of what is loosely bound. They leave out the layer's own vibrations and the entropy of its arrangements. The products apart have no energy here, so no rise to them is counted.", "°C": [200, 300, 400], "forward": {"rev-vdW-DF2_zero_point_change_to_the_top_eV": -0.01, "rev-vdW-DF2_prefactor_over_the_top_at_300_°C_per_s": "2.2e+13", "log10_rate_constant_per_s": {"rev-vdW-DF2": [7.7, 8.8, 9.5], "r²SCAN+rVV10": [4.9, 6.5, 7.6], "optB88-vdW": [8.7, 9.6, 10.2], "RPBE": [11.5, 11.9, 12.2], "range": [6.6, 5.4, 4.6], "range_without_RPBE": [3.8, 3.1, 2.6]}}, "from_the_gas": {"about": "Of an ideal gas that is trapped at every collision, and then either leaves or takes this step, on 15 sites a nm². It assumes a free way to where the path begins, which may be a ready hole in the layer, so the real chance may be orders of magnitude lower.", "collisions_per_site_and_s_at_10_Pa": [4200.0, 3800.0, 3500.0], "log10_chance_per_collision_if_the_way_in_is_free": {"rev-vdW-DF2": [0.0, 0.0, 0.0], "r²SCAN+rVV10": [0.0, 0.0, 0.0], "optB88-vdW": [0.0, 0.0, 0.0], "RPBE": [-33.7, -29.0, -25.6], "range": [33.7, 29.0, 25.6], "range_without_RPBE": [0.0, 0.0, 0.0]}}}, "in_rev-vdW-DF2": {"apart": {"Ir(EtCp)(chd)*": "Ir to 5 Ir; C to 1 Ir (×6); H to 1 Ir"}, "along_the_path": {"before": {"eV_against_the_top_on_the_structures_mesh": -0.21, "parting_Ir1–C12_Å": 2.26, "bonded": "Ir to 5 Ir; C to 1 Ir (×5)"}, "top": {"eV_against_the_top_on_the_structures_mesh": 0.0, "parting_Ir1–C12_Å": 2.69, "bonded": "Ir to 5 Ir; C to 1 Ir (×5)"}, "after": {"eV_against_the_top_on_the_structures_mesh": -0.5, "parting_Ir1–C12_Å": 3.07, "bonded": "Ir to 5 Ir; C to 1 Ir (×6)"}}, "at_the_top": {"bonds_to_the_slab_Å": {"Ir1–Ir(s)": [2.67, 2.68, 2.68, 2.72, 2.73], "C9–Ir(s)": [2.27], "C10–Ir(s)": [2.19], "C14–Ir(s)": [2.17], "C16–Ir(s)": [2.13], "C30–Ir(s)": [2.15]}, "own_bonds_Å": {"C2–C6": 1.52, "C6–C9": 1.51, "C9–C10": 1.45, "C10–C12": 1.47, "C12–C14": 1.47, "C9–C16": 1.49, "C14–C16": 1.52, "Ir1–C18": 2.28, "Ir1–C20": 2.15, "C18–C20": 1.42, "Ir1–C22": 2.22, "C20–C22": 1.44, "C22–C24": 1.51, "C24–C27": 1.53, "C18–C30": 1.48, "C27–C30": 1.52}, "bader_charge_e": 0.29, "bader_charges_e": {"Ir1": 0.22, "C2": 0.03, "C6": 0.07, "C9": -0.07, "C10": -0.09, "C12": -0.09, "C14": -0.1, "C16": -0.09, "C18": -0.06, "C20": -0.1, "C22": -0.08, "C24": 0.05, "C27": 0.05, "C30": -0.1}, "work_function_eV": {"the_layer_alone": 6.82, "with_it": 5.13}, "wavenumbers_cm-1": "267i 71 84 90 95 112 121 129 136 161 162 199 215 245 252 266 321 340 352 363 407 426 444 521 534 570 588 622 648 741 749 777 812 825 836 852 867 886 905 924 926 931 955 957 959 975 992 1007 1030 1034 1044 1082 1122 1122 1141 1166 1172 1199 1232 1237 1252 1253 1260 1302 1315 1330 1353 1361 1367 1395 1407 1414 1427 1436 1436 1440 2879 2889 2914 2940 2951 2953 2971 2996 3010 3015 3029 3030 3035 3055 3067 3071 3170", "to_the_nearest_spectators_Å": ["H31–O(l) 2.38", "H26–O(l) 2.38", "H4–O(l) 2.57"], "structure_Å": "Ir1 0.00 0.00 0.77; C2 7.05 -1.85 2.73; H3 7.85 -1.51 3.40; H4 7.44 -1.83 1.71; H5 6.81 -2.89 2.98; C6 5.84 -0.93 2.88; H7 6.13 0.12 2.69; H8 5.49 -0.96 3.93; C9 4.64 -1.25 2.03; C10 3.55 -0.30 1.86; H11 3.58 0.69 2.33; C12 2.29 -1.05 1.71; H13 1.55 -0.93 2.49; C14 2.65 -2.42 1.35; H15 1.94 -3.22 1.59; C16 4.10 -2.60 1.75; H17 4.34 -3.42 2.43; C18 -0.67 1.74 2.07; H19 -0.20 2.70 1.82; C20 0.06 0.76 2.78; H21 1.07 0.97 3.15; C22 -0.59 -0.52 2.85; H23 -0.01 -1.38 3.21; C24 -2.06 -0.63 3.16; H25 -2.14 -0.97 4.20; H26 -2.52 -1.43 2.56; C27 -2.79 0.70 3.00; H28 -3.86 0.54 2.75; H29 -2.78 1.24 3.96; C30 -2.15 1.64 1.98; H31 -2.60 2.64 2.10; Ir(s) -0.24 1.34 -1.58; Ir(s) 0.27 -1.33 -1.53; Ir(s) 2.16 0.49 -0.83; Ir(s) -2.37 0.96 -0.04; Ir(s) -1.86 -1.75 -0.04; Ir(s) 4.55 -0.41 -0.08; Ir(s) 2.76 -2.27 -0.82; Ir(s) 5.18 -3.04 -0.04; O(l) -2.76 4.85 1.22; O(l) -3.81 -2.20 0.71; O(l) 7.92 0.18 0.18"}}, "notes": ["In RPBE the reactant lies above the free molecule at this structure, so barriers and rates from that state mean little there."], "doubts": ["Some of these results are doubtful; see the notes after them."], "notes_on_the_results": {"doubts": ["Ir(EtCp)(chd)* has a ring that lies on the surface, and holds its Ir by only one carbon, so it's well on the way to splitting.", "Ir(EtCp)(chd)* on the clean face has a ring that lies on the slab, and holds its Ir by only one carbon, so it's well on the way to splitting."]}, "run_times": ["a search for a fragment's layers with the learned potential PET-MAD (158 atoms): 4,424 s on 16 vCPUs (AMD EPYC).", "anneals by molecular dynamics, and relaxations with a learned potential, and not DFT (134 atoms): 85 s on one shared H100.", "relaxations with a learned potential, and not DFT (134 atoms): 1 s on one shared H100.", "rev-vdW-DF2 relaxation of a slab in our DFT code, 4 runs (134 atoms): 183 to 268 s each on 16 vCPUs (AMD EPYC, Intel Xeon).", "rev-vdW-DF2 single point on a slab in our DFT code, with a search for lower electronic states, 4 runs (134 to 165 atoms): 111 to 935 s each on 16 vCPUs (AMD EPYC, Intel Xeon).", "a search for a fragment's poses with the learned potential PET-MAD (151 atoms): 2,101 s on 16 vCPUs (AMD EPYC).", "a search for a step's saddles with the learned potential PET-MAD, 2 runs (151 to 165 atoms): 1,944 to 3,744 s each on 16 vCPUs (Intel Xeon).", "a search for a fragment's poses among spectators with the learned potential PET-MAD (165 atoms): 1,675 s on 16 vCPUs (AMD EPYC).", "rev-vdW-DF2 search for a saddle and its ends in our DFT code, with the learned potential PET-MAD choosing the steps (165 atoms): 8,698 s on 16 vCPUs (Intel Xeon).", "r²SCAN+rVV10 single point on a slab in our DFT code, with a search for lower electronic states, 2 runs (134 to 165 atoms): 823 to 1,346 s each on 16 vCPUs (Intel Xeon).", "optB88-vdW single point on a slab in our DFT code, with a search for lower electronic states, 2 runs (134 to 165 atoms): 332 to 377 s each on 16 vCPUs (Intel Xeon).", "RPBE single point on a slab in our DFT code, with a search for lower electronic states, 2 runs (134 to 165 atoms): 164 to 224 s each on 16 vCPUs (Intel Xeon).", "rev-vdW-DF2 force constants of an adsorbate by finite differences in our DFT code, 6 runs (165 atoms): 1,470 to 6,215 s each on 16 vCPUs (AMD EPYC, Intel Xeon)."]}